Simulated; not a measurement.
{"formula": "LiBaPO4", "space_group": "P31c", "property": "refractive index and optical absorption", "method": {"name": "r²SCAN by independent particles, moved to HSE06's gap, without excitons, local fields, phonons or spin–orbit coupling", "program": "dft", "known_error": "In our tests on 54 crystals with direct gaps over 1.2 eV, it missed the refractive index measured below the gap by 3% on average, while Abbe numbers were about a quarter too high, and absorption near the edge was often only half the measured."}, "notes": ["The onsets share the error of HSE06's gap. In our tests on 19 crystals other than halides to which it gave over 6 eV, HSE06 missed the measured gap, mostly an edge of absorption, by 0.65 eV on average, and was usually too narrow.", "The remaining notes are on the crystal's structure and ground state.", "The gap in r²SCAN is typically 20 to 30% too narrow, by our tests."], "values": {"refractive_index_at_long_wavelengths": 1.64, "electronic_permittivity": 2.67, "refractive_index_at_589_nm": 1.65, "refractive_index_at_589_nm_by_polarisation": {"across c": 1.64, "along c": 1.66}, "birefringence_at_long_wavelengths": 0.012, "birefringence_at_589_nm": 0.013, "abbe_number": 70, "onset_of_direct_absorption_at_1_per_μm_eV": 7.46, "onset_above_band_gap_eV": 1.09, "onset_of_direct_absorption_at_10_per_μm_eV": 7.65, "direct_absorption_at_589_nm_per_μm": 0, "efficiency_of_an_ideal_solar_cell_0.5_μm_thick_by_direct_absorption_percent": 0.0}, "structure": {"cell": {"a": 5.116, "c": 8.692}, "sites": [["Li", "2b", "1/3", "2/3", 0], ["Ba", "2a", 0, 0, 0.1923], ["P", "2b", "1/3", "2/3", 0.3956], ["O", "2b", "1/3", "2/3", 0.2175], ["O", "6c", 0.0519, 0.3757, 0.4505]], "relaxed_in": "r²SCAN", "starting_structure": "a calculated one from the Open Quantum Materials Database"}, "ground_state": {"method": "r²SCAN", "program": "dft", "energy_above_hull_meV_per_atom": 7, "magnetic_order": "none"}, "notes_on_the_results": {"notes": ["Every transition is moved up by 1.13 eV, which makes the least direct gap 6.37 eV, as in HSE06. That is also its band gap.", "The transition across r²SCAN's least direct gap, at Γ, is weak: its Kane energy 2|p|²/m is 0.05 eV, as a mean over polarisations (0.08 across c and 0.00 along c). That is summed over the 2 transitions within about 0.03 eV of the lowest. The first transition at that point whose mean Kane energy is 1 eV or more lies 1.35 eV higher.", "Direct absorption that is under 1 per μm, but can still matter in a thick piece, begins at the least direct gap of 6.37 eV.", "The polarisations' onsets lie close together: their spread, from where one reaches 1 per μm to where all do, is 0.06 eV.", "Up to 13 eV, the mean ε₂, smoothed, has peaks of 0.69 at 7.9 eV, 3.3 at 9.3 eV and 3.1 at 11.1 eV.", "The remaining notes are on the crystal's structure and ground state.", "The crystal's relaxation began in space group Cc with 14 atoms in the primitive cell, and ended within 0.03 Å of the higher symmetry of space group P31c."]}, "run_times": {"this_property": ["HSE06 single point with band energies (14 atoms, 30 k-points, bands at 4 k-points): 22 s on 16 vCPUs (AMD EPYC).", "r²SCAN single point with independent-particle optics, 2 runs (14 atoms, 96 k-points): 16 s (1 k-point for the optics, 37 empty bands) and 11 min (53 empty bands) on 4 vCPUs (AMD EPYC).", "Together these used 50 vCPU-minutes."]}}